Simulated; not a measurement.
{"formula": "Zr2NiP", "space_group": "P2_1/m", "property": "phonon spectrum", "method": {"name": "harmonic phonons by finite displacements in r²SCAN", "program": "The DFT code for the forces and phonopy 4.13 for the interpolation, with our own scripts for the force constants and sums", "known_error": "In our tests on crystals that r²SCAN makes metals without moments, the entropy at 298 K was typically 2% from the measured one and at worst 13% too low (13 crystals), the highest optical frequency at Γ, without any longitudinal shift, typically 4% and at worst 14% (14), and the zone's boundary wasn't tested."}, "notes": ["The force constants are from frozen waves at 10 distinct wavevectors, on a superlattice that is at least 12 Å across.", "The electrons are smeared by 0.15 eV, which weakens any anomaly that comes from the Fermi surface.", "The sums over the modes are given whether or not the crystal survives to each temperature, and leave out anharmonicity, thermal expansion and the electrons' part.", "The k-points can move a metal's low modes far: in our tests a denser mesh raised one by half in one metal, and made a large imaginary one real in another.", "An instability that the Fermi surface causes between the calculated wavevectors could be missed, as could a weak one to a uniform strain.", "The Debye temperature is that of a Debye spectrum with the same mean frequency, and can lie far from the usual one, which rests on the sound waves.", "The dispersion's lines are in the reciprocal axes of the conventional cell, and run from Γ up to the wave that doubles the primitive cell. A point with * is interpolated, which is least sure for the lowest branches, and can make a real mode imaginary.", "Wavevectors q are in the reciprocal axes of the conventional cell."], "structure": {"cell": {"a": 5.246, "b": 3.629, "c": 7.472, "beta": 110.1}, "sites": [["Zr", "2e", 0.2152, 0.25, 0.4245], ["Zr", "2e", 0.7203, 0.25, 0.9309], ["Ni", "2e", 0.1487, 0.25, 0.7914], ["P", "2e", 0.6436, 0.25, 0.2889]], "relaxed_in": "r²SCAN", "starting_structure": "a calculated one from the Materials Project"}, "values": {"has_imaginary_modes": false, "highest_frequency_cm-1": 366, "optical_frequencies_at_gamma_cm-1": [117, 138, 139, 150, 159, 166, 170, 181, 184, 184, 192, 194, 198, 206, 214, 294, 298, 304, 312, 350, 351], "frequencies_at_zone_boundary_cm-1": {"q = (0, 0, 1/2)": [80, 80, 86, 97, 130, 134, 143, 144, 170, 171, 176, 182, 182, 191, 193, 196, 206, 208, 296, 301, 306, 307, 349, 352], "q = (1/2, 0, 0)": [88, 110, 115, 128, 136, 138, 150, 157, 163, 175, 184, 185, 187, 189, 189, 192, 206, 208, 288, 292, 306, 311, 347, 354], "q = (1/2, 0, 1/2)": [104, 107, 119, 120, 129, 144, 145, 148, 162, 164, 177, 179, 190, 191, 194, 201, 206, 208, 288, 290, 304, 312, 350, 352], "q = (0, 1/2, 1/2)": [129, 129, 139, 139, 142, 142, 154, 154, 159, 159, 166, 166, 185, 185, 191, 191, 208, 208, 298, 298, 316, 316, 363, 363], "q = (1/2, 1/2, 1/2)": [132, 132, 141, 141, 152, 152, 160, 160, 170, 170, 172, 172, 188, 188, 196, 196, 208, 208, 293, 293, 315, 315, 365, 365], "q = (1/2, 1/2, 0)": [135, 135, 145, 145, 149, 149, 154, 154, 163, 163, 174, 174, 192, 192, 197, 197, 204, 204, 293, 293, 318, 318, 365, 365], "q = (0, 1/2, 0)": [137, 137, 142, 142, 148, 148, 152, 152, 159, 159, 167, 167, 181, 181, 189, 189, 208, 208, 300, 300, 317, 317, 363, 363]}, "dispersion_cm-1": {"(ζ, 0, 0)": {"ζ = 0": [0, 0, 0, 117, 138, 139, 150, 159, 166, 170, 181, 184, 185, 192, 194, 198, 206, 214, 294, 298, 304, 312, 350, 351], "ζ = 1/8*": [28, 35, 56, 116, 135, 144, 148, 158, 165, 168, 180, 183, 186, 193, 194, 198, 206, 213, 293, 297, 305, 312, 349, 352], "ζ = 1/4*": [54, 67, 105, 117, 133, 145, 146, 154, 164, 164, 180, 183, 187, 193, 196, 199, 206, 211, 292, 295, 306, 312, 348, 353], "ζ = 3/8*": [77, 94, 117, 132, 137, 142, 149, 150, 160, 169, 181, 182, 187, 192, 192, 202, 204, 209, 290, 293, 306, 311, 348, 353], "ζ = 1/2": [88, 110, 115, 128, 136, 138, 150, 157, 163, 175, 184, 185, 187, 189, 189, 192, 206, 208, 288, 292, 306, 311, 347, 354]}, "(0, ζ, 0)": {"ζ = 0": [0, 0, 0, 117, 138, 139, 150, 159, 166, 170, 181, 184, 185, 192, 194, 198, 206, 214, 294, 298, 304, 312, 350, 351], "ζ = 1/8*": [41, 46, 70, 123, 139, 140, 147, 157, 169, 169, 174, 183, 188, 191, 196, 197, 204, 210, 299, 301, 306, 310, 353, 354], "ζ = 1/4*": [81, 87, 123, 135, 136, 144, 150, 151, 160, 172, 174, 178, 185, 193, 194, 198, 201, 205, 304, 306, 308, 308, 358, 359], "ζ = 3/8*": [116, 122, 134, 142, 145, 150, 151, 155, 159, 167, 168, 171, 182, 187, 188, 194, 200, 209, 300, 304, 315, 315, 362, 362], "ζ = 1/2": [137, 137, 142, 142, 148, 148, 152, 152, 159, 159, 167, 167, 181, 181, 189, 189, 208, 208, 300, 300, 317, 317, 363, 363]}, "(0, 0, ζ)": {"ζ = 0": [0, 0, 0, 117, 138, 139, 150, 159, 166, 170, 181, 184, 185, 192, 194, 198, 206, 214, 294, 298, 304, 312, 350, 351], "ζ = 1/8*": [21, 24, 36, 116, 134, 141, 142, 163, 168, 170, 182, 183, 184, 188, 195, 198, 205, 214, 294, 299, 304, 312, 350, 351], "ζ = 1/4*": [42, 47, 72, 110, 128, 134, 143, 166, 171, 172, 176, 183, 184, 185, 195, 198, 203, 212, 295, 299, 305, 310, 349, 352], "ζ = 3/8*": [61, 69, 96, 105, 112, 138, 143, 159, 169, 172, 176, 182, 183, 189, 193, 197, 204, 210, 295, 300, 305, 308, 349, 352], "ζ = 1/2": [80, 80, 86, 97, 130, 134, 143, 144, 170, 171, 176, 182, 182, 191, 193, 196, 206, 208, 296, 301, 306, 307, 349, 352]}}, "density_of_states": {"bin_width_cm-1": 20, "percent_of_modes": [0, 0, 0, 1, 2, 4, 10, 15, 15, 18, 9, 0, 0, 0, 6, 11, 0, 5, 3]}, "mean_frequency_cm-1": 202, "mean_frequency_by_element_cm-1": {"Zr": 163, "Ni": 184, "P": 297}, "debye_temperature_of_the_mean_frequency_K": 387, "widest_gap_cm-1": 74, "branch_groups": [{"branches": 18, "range_cm-1": [0, 214], "kinetic_energy_percent": {"Zr": 64, "Ni": 31}}, {"branches": 4, "range_cm-1": [288, 318], "kinetic_energy_percent": {"P": 85}}, {"branches": 2, "range_cm-1": [347, 366], "kinetic_energy_percent": {"P": 87}}], "zero_point_energy_meV_per_atom": 37.5, "vibrational_free_energy_meV_per_atom": {"50 K": 37, "100 K": 35, "200 K": 21, "298 K": -4, "600 K": -122, "1000 K": -337}, "vibrational_entropy_J_per_K_mol_atoms": {"50 K": 1.5, "100 K": 7.6, "200 K": 19.7, "298 K": 28.5, "600 K": 45.1, "1000 K": 57.7}, "isochoric_heat_capacity_J_per_K_mol_atoms": {"50 K": 4.5, "100 K": 13.5, "200 K": 20.7, "298 K": 22.9, "600 K": 24.4, "1000 K": 24.7}, "isochoric_specific_heat_at_298_K_J_per_g_K": 0.336, "mean_on_site_force_constant_N_per_m": {"Zr": 154, "Ni": 126, "P": 169}, "rms_displacement_along_one_axis_at_298_K_Å": {"Zr": 0.064, "Ni": 0.071, "P": 0.067}, "rms_displacement_along_one_axis_at_0_K_Å": {"Zr": 0.035, "Ni": 0.041, "P": 0.045}, "rms_displacement_by_axis_at_298_K_Å": {"Zr": {"a": 0.062, "b": 0.066, "c": 0.064}, "Ni": {"a": 0.072, "b": 0.066, "c": 0.075}, "P": {"a": 0.07, "b": 0.062, "c": 0.069}}}, "ground_state": {"method": "r²SCAN", "program": "dft", "energy_above_hull_meV_per_atom": 0, "magnetic_order": "none"}, "notes_on_the_results": {"notes": ["The zone's boundary is listed only where a wave doubles the cell. The softest mode there has 72% of its kinetic energy on Zr and 19% on Ni, and moves the atoms mostly along a. Zr moves furthest."]}, "run_times": {"this_property": ["r²SCAN single point, 89 runs: from 13 s (8 atoms, 768 k-points) to 2.7 min (32 atoms, 192 k-points) on 16 vCPUs (AMD EPYC), summing to 92 min.", "phonopy, phonon spectrum and thermal properties from given force constants (8 atoms): 1 s on 4 vCPUs (Intel Xeon).", "phonopy, phonon density of states from given force constants (8 atoms): 2 s on 4 vCPUs (Intel Xeon).", "phonopy, phonon dispersion from given force constants (8 atoms): 1 s on 4 vCPUs (Intel Xeon).", "Together these used 25 vCPU-hours."]}}